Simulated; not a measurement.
{"formula": "Hf3AlB8", "space_group": "P6/mmm", "property": "electric field gradients and quadrupole couplings", "method": {"name": "r²SCAN", "program": "dft", "known_error": "In our tests on 74 crystals, 83 quadrupole couplings of various elements lay typically 10% from the measured ones, and within 25% four times in five, though small ones can be far off."}, "notes": ["The gradients are for atoms at rest. Vzz is the tensor's principal value of largest size. A coupling is the size of eQVzz/h, for the isotope's tabulated quadrupole moment Q (Stone, IAEA, INDC(NDS)-0833, 2021). A site's number counts its element's sites in the structure's order.", "Spin–orbit coupling is left out, which can move the gradients at and beside Hf. In our tests it moved some heavy elements' by next to nothing, and Bi's in Bi₂Se₃ by over half."], "structure": {"cell": {"a": 3.092, "c": 13.857}, "sites": [["Hf", "1a", 0, 0, 0], ["Hf", "2e", 0, 0, 0.2516], ["Al", "1b", 0, 0, 0.5], ["B", "4h", "1/3", "2/3", 0.1263], ["B", "4h", "1/3", "2/3", 0.3835]], "relaxed_in": "r²SCAN", "starting_structure": "a calculated one, made by putting other elements into a structure from the Materials Project or the Crystallography Open Database and relaxing it with the learned potential PET-OMat"}, "values": {"sites": {"Hf1": {"Vzz_1e21_V_per_m2": 11.0, "asymmetry": 0.0, "isotope": "177Hf", "quadrupole_coupling_size_MHz": 897, "highest_NQR_line_MHz": 192}, "Hf2": {"Vzz_1e21_V_per_m2": 10.2, "asymmetry": 0.0, "isotope": "177Hf", "quadrupole_coupling_size_MHz": 832, "highest_NQR_line_MHz": 178}, "Al": {"Vzz_1e21_V_per_m2": 0.63, "asymmetry": 0.0, "Vzz_axis": "along c", "isotope": "27Al", "quadrupole_coupling_size_MHz": 2.23, "highest_NQR_line_MHz": 0.67}, "B1": {"Vzz_1e21_V_per_m2": 0.15, "asymmetry": 0.0, "isotope": "11B", "quadrupole_coupling_size_MHz": 0.143, "highest_NQR_line_MHz": 0.072}, "B2": {"Vzz_1e21_V_per_m2": 0.48, "asymmetry": 0.0, "isotope": "11B", "quadrupole_coupling_size_MHz": 0.467, "highest_NQR_line_MHz": 0.233}}}, "ground_state": {"method": "r²SCAN", "program": "dft", "energy_above_hull_meV_per_atom": 50, "magnetic_order": "none"}, "notes_on_the_results": {"notes": ["By Löwdin's projections, Al's p orbital along the axis of Vzz holds 0.43 electrons, and the two across it 0.50 each on average. These counts move charge from anions to cations, so they compare only between sites with like neighbours, and to about 0.03 electron. In our tests an imbalance of under 0.2 electron followed the gradient poorly.", "At Hf1, Hf2, B1 and B2, a coarser mesh of k-points may change the gradient by up to a quarter, or by 0.04 × 10²¹ V/m² where it is small."]}, "run_times": {"this_property": ["r²SCAN single point with electric field gradients (12 atoms, 2,205 k-points): 7 s on 16 vCPUs (AMD EPYC).", "r²SCAN single point with electric field gradients (12 atoms, 1,024 k-points): 14 s on 4 vCPUs (AMD EPYC).", "r²SCAN single point (12 atoms, 1,024 k-points): 20 s on 4 vCPUs (AMD EPYC).", "Together these used 4.1 vCPU-minutes."]}}